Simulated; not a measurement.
{"material": "amorphous Si₆₈Y₃₂ oxide", "family": "silicate glasses and oxynitrides", "design": {"base": "Si", "second": "Y", "second_percent": 32, "third": null, "third_percent": 0, "fourth": null, "fourth_percent": 0, "nitrogen": 0}, "nominal_atomic_percent": {"O": 64.79, "Si": 23.94, "Y": 11.27}, "method": "One cell of this glass, which learned potentials quenched from the melt and DFT then relaxed. One cell's values scatter about the glass's. Springs kept the hot anions from pairing. So fast a quench leaves more disorder than a real glass has, and the composition may really crystallise or unmix. VASP then calculated the cells in r²SCAN+rVV10 at one k-point, without spin. A cell counts as relaxed if no force is over 0.15 eV/Å. A learned potential proposes how the ions follow a strain or a field, and directions in which it slides are pinned. That can leave one cell's modulus a fifth too high. The moduli are Voigt's averages, an upper bound. Neighbours are counted within 1.32 times the cation's usual distance to its three nearest anions, and their means are over the cations. The mean bond length averages each kind of bond's median. The formation energy is from the elements' crystals and molecules, whose runs had their own cutoff and k-meshes, with no correction. The electrons' responses are plain r²SCAN's. The spectrum is of independent electrons on a finer mesh, with the empty bands raised by HSE06's shift. Tauc's line is fitted where α is 30,000 to 200,000 per cm, and no gap is given where it ends well below the cells' lowest transitions. The index is at 633 nm, from ε∞ in a finite field, with that spectrum's dispersion.", "check_against_measurements": {"summary": "Against measurements on dense films and bulk glasses of oxides and oxynitrides, this method's mean error, and its root-mean-square error in a change, were: density 1% low and 5% (45 cases); Young's modulus 18% low and 21% (29 cases); index 1% high and 3% (34 cases); dielectric constant κ 3% low and 37% (76 cases); Tauc gap 13% low and 23% (31 cases, and 1 with no value). Over amorphous materials of all sorts, they were 1% high and 2% for 50 bond lengths, and 1% high and 13% for 53 coordination numbers. No formation energy or thermal conductivity was compared.", "properties": {"density": {"bar": "met", "least_change_taken_as_resolved": "12%"}, "Young's modulus": {"bar": "missed, with an error in a change of 21% (23% among films), against a bar of 11% and 64% for predicting no change", "least_change_taken_as_resolved": "26%"}, "refractive index": {"bar": "missed, with an error in a change of 4.1% among films, against a bar of 3.5% and 19% for predicting no change", "least_change_taken_as_resolved": "7%"}, "dielectric constant κ": {"bar": "missed, with an error in a change of 37% (45% among films), against a bar of 15% and 90% for predicting no change", "least_change_taken_as_resolved": "57%"}, "Tauc gap": {"bar": "missed, with an error in a change of 23%, against a bar of 9% and 39% for predicting no change", "least_change_taken_as_resolved": "26%"}, "mean bond length": {"bar": "missed, with an error in a change of 2.7% among films, against a bar of 2% and 22% for predicting no change", "least_change_taken_as_resolved": "4%"}, "mean coordination number": {"bar": "missed, with an error in a change of 13% (15% among films), against a bar of 10% and 69% for predicting no change", "least_change_taken_as_resolved": "17%"}}}, "atoms_in_the_cell": {"O": 66, "Si": 24, "Y": 12}, "density_g_per_cm3": 3.376, "youngs_modulus_gpa": 86.439, "mean_coordination": 4.778, "mean_bond_length_angstrom": 1.936, "formation_energy_ev_per_atom": -3.243, "static_dielectric_constant": 8.358, "refractive_index": 1.669, "tauc_gap_ev": 6.295, "bulk_modulus_gpa": 56.447, "shear_modulus_gpa": 34.72, "electronic_dielectric_constant": 2.74, "hse06_gap_between_levels_at_gamma_ev": 5.836, "failures": [], "structure_from_the_learned_potential": {"cubic_cell_side_angstrom": 11.173, "positions_angstrom": {"O": [[2.803, 5.566, 4.726], [4.37, 6.737, 3.029], [5.559, 2.677, 0.576], [2.908, 10.366, 5.152], [1.319, 8.92, 10.591], [8.509, 3.398, 0.915], [1.735, 2.692, 2.689], [9.299, 8.121, 9.778], [4.307, 2.754, 9.493], [8.369, 10.89, 10.194], [4.506, 8.144, 0.921], [0.633, 6.379, 11.039], [7.702, 2.811, 4.882], [4.999, 2.805, 5.094], [2.036, 5.254, 1.673], [6.286, 5.371, 7.666], [1.701, 2.982, 6.327], [2.424, 10.431, 2.581], [8.681, 9.302, 7.462], [9.75, 2.417, 3.051], [10.808, 10.002, 8.839], [1.999, 7.447, 6.884], [1.019, 0.393, 10.164], [10.794, 2.744, 8.125], [7.737, 8.746, 4.589], [8.591, 6.367, 6.167], [2.513, 3.02, 0.226], [10.742, 1.983, 0.59], [0.282, 9.909, 4.055], [9.928, 2.141, 5.771], [7.098, 0.06, 5.653], [5.816, 5.723, 1.051], [6.022, 10.406, 3.612], [10.784, 7.571, 7.771], [6.196, 1.116, 9.782], [6.515, 10.949, 0.999], [0.646, 5.164, 7.453], [8.917, 10.92, 3.735], [4.545, 1.283, 2.756], [2.33, 8.132, 3.947], [6.792, 7.669, 2.386], [10.847, 10.518, 1.593], [10.729, 4.466, 1.635], [5.939, 9.922, 9.734], [11.07, 6.587, 5.342], [3.983, 3.789, 2.363], [4.103, 8.079, 9.222], [9.281, 8.821, 2.48], [8.772, 1.205, 8.026], [1.911, 3.283, 8.911], [0.092, 7.042, 2.215], [6.38, 5.164, 4.585], [8.458, 5.636, 9.238], [5.983, 8.534, 7.584], [4.464, 7.591, 5.446], [6.864, 3.654, 9.58], [6.723, 7.455, 9.996], [3.498, 0.129, 0.126], [9.779, 4.454, 4.593], [6.405, 3.279, 2.863], [8.815, 6.511, 3.572], [3.39, 5.22, 10.135], [8.695, 6.672, 0.534], [4.824, 11.108, 7.265], [8.421, 3.729, 7.444], [2.342, 10.194, 8.425]], "Si": [[9.591, 6.005, 5.014], [5.338, 7.047, 1.797], [0.493, 5.763, 1.366], [0.985, 3.596, 7.611], [9.94, 3.029, 1.519], [9.284, 2.927, 4.512], [8.245, 6.909, 10.186], [6.325, 3.588, 4.504], [2.497, 3.713, 1.707], [5.683, 8.359, 9.167], [0.603, 6.692, 6.825], [3.44, 6.984, 4.331], [5.125, 2.63, 2.121], [8.137, 7.941, 3.228], [10.191, 10.144, 3.025], [9.4, 2.467, 7.267], [7.474, 4.643, 8.405], [9.853, 8.725, 8.326], [7.474, 10.382, 4.34], [1.154, 10.083, 9.494], [6.859, 10.981, 10.666], [1.954, 9.713, 3.965], [5.811, 2.661, 10.187], [3.016, 3.719, 9.971]], "Y": [[10.089, 1.022, 9.859], [2.835, 3.531, 4.635], [3.838, 0.443, 9.21], [7.176, 10.761, 7.732], [2.817, 7.165, 10.777], [7.679, 5.124, 1.845], [4.872, 0.484, 5.098], [4.591, 10.341, 1.747], [10.589, 8.247, 0.594], [1.522, 0.752, 1.17], [6.509, 6.792, 6.105], [3.548, 8.9, 6.98]]}}, "structure_relaxed_by_dft": {"cubic_cell_side_angstrom": 11.122, "positions_angstrom": {"O": [[2.774, 5.534, 4.721], [4.319, 6.691, 2.989], [5.541, 2.669, 0.564], [2.869, 10.329, 5.148], [1.301, 8.909, 10.554], [8.459, 3.324, 0.884], [1.717, 2.679, 2.661], [9.224, 8.089, 9.712], [4.324, 2.751, 9.422], [8.352, 10.808, 10.183], [4.496, 8.086, 0.889], [0.573, 6.349, 10.961], [7.675, 2.786, 4.875], [4.98, 2.808, 5.093], [1.99, 5.236, 1.645], [6.261, 5.331, 7.604], [1.668, 2.929, 6.289], [2.414, 10.365, 2.566], [8.634, 9.258, 7.375], [9.722, 2.388, 3.031], [10.733, 9.969, 8.806], [2.017, 7.379, 6.861], [1.032, 0.425, 10.099], [10.75, 2.707, 8.107], [7.711, 8.718, 4.579], [8.57, 6.337, 6.163], [2.539, 3.01, 0.211], [10.764, 2.026, 0.576], [0.262, 9.891, 4.038], [9.903, 2.089, 5.741], [7.049, 0.085, 5.645], [5.833, 5.66, 1.066], [5.961, 10.345, 3.625], [10.751, 7.547, 7.735], [6.181, 1.079, 9.749], [6.505, 10.904, 1.045], [0.606, 5.123, 7.406], [8.853, 10.905, 3.713], [4.491, 1.28, 2.745], [2.293, 8.088, 3.945], [6.743, 7.658, 2.38], [10.782, 10.515, 1.566], [10.594, 4.501, 1.668], [5.912, 9.846, 9.738], [11.034, 6.57, 5.302], [3.971, 3.794, 2.349], [4.053, 8.047, 9.19], [9.226, 8.81, 2.454], [8.713, 1.194, 8.012], [1.932, 3.286, 8.855], [0.104, 7.07, 2.193], [6.393, 5.157, 4.53], [8.446, 5.601, 9.183], [5.955, 8.489, 7.57], [4.457, 7.567, 5.399], [6.887, 3.597, 9.498], [6.668, 7.369, 9.963], [3.505, 0.12, 0.135], [9.738, 4.424, 4.573], [6.388, 3.235, 2.858], [8.787, 6.495, 3.56], [3.404, 5.223, 10.09], [8.656, 6.644, 0.545], [4.797, 11.05, 7.251], [8.42, 3.719, 7.366], [2.318, 10.151, 8.361]], "Si": [[9.556, 5.978, 4.992], [5.319, 6.99, 1.779], [0.45, 5.763, 1.355], [0.973, 3.564, 7.579], [9.902, 3.015, 1.507], [9.254, 2.891, 4.494], [8.202, 6.861, 10.141], [6.307, 3.576, 4.492], [2.487, 3.709, 1.688], [5.639, 8.3, 9.153], [0.608, 6.653, 6.79], [3.414, 6.947, 4.307], [5.099, 2.617, 2.104], [8.096, 7.917, 3.207], [10.129, 10.137, 3.0], [9.366, 2.428, 7.234], [7.466, 4.614, 8.335], [9.793, 8.691, 8.266], [7.425, 10.353, 4.337], [1.136, 10.058, 9.435], [6.838, 10.907, 10.654], [1.93, 9.672, 3.956], [5.82, 2.636, 10.129], [3.042, 3.716, 9.909]], "Y": [[10.034, 1.032, 9.85], [2.806, 3.504, 4.618], [3.808, 0.445, 9.176], [7.125, 10.708, 7.719], [2.768, 7.144, 10.739], [7.688, 5.067, 1.868], [4.823, 0.491, 5.094], [4.576, 10.263, 1.758], [10.514, 8.251, 0.565], [1.551, 0.758, 1.163], [6.491, 6.788, 6.074], [3.539, 8.852, 6.956]]}}, "run_times": ["melt and quench on the learned potential PET-MAD-S 1.6 (with VASP's single points, to correct its pressure), 6 runs (97 to 102 atoms): 3,666 to 7,228 s each on 4 vCPUs (AMD EPYC, Intel Xeon).", "r²SCAN+rVV10 relaxation in VASP, 6 runs (97 to 102 atoms): 243 to 2,048 s each on 16 vCPUs (AMD EPYC, Intel Xeon).", "r²SCAN response to a field in VASP, 4 runs (97 to 102 atoms): 896 to 2,224 s each on 16 vCPUs (AMD EPYC, Intel Xeon).", "r²SCAN+rVV10 force constants in VASP, 4 runs (97 to 102 atoms): 559 to 760 s each on 16 vCPUs (AMD EPYC).", "r²SCAN+rVV10 elastic constants in VASP, 6 runs (97 to 102 atoms): 883 to 1,367 s each on 16 vCPUs (AMD EPYC).", "HSE06 levels in VASP, 4 runs (97 to 102 atoms): 172 to 280 s each on 16 vCPUs (AMD EPYC, Intel Xeon).", "r²SCAN optical spectrum in VASP, 4 runs (97 to 102 atoms): 675 to 1,280 s each on 16 vCPUs (AMD EPYC).", "r²SCAN response to a field in VASP (again, by damped steps, as the Born charges had missed their sum rule), 2 runs (97 to 102 atoms): 2,403 to 3,181 s each on 16 vCPUs (AMD EPYC)."]}